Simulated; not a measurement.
{"formula": "Tl3YAc2S6", "space_group": "C2/m", "property": "Bader charges", "method": {"name": "r²SCAN+rVV10, with Bader's analysis of the density", "program": "our DFT code", "known_error": "In our tests on over 100 crystals, our DFT code's and VASP's mean charges of an element differed by 0.01 e in the median, and by about 0.3 e at most, in perchlorates, where our DFT code's match a calculation with all the electrons."}, "notes": ["A Bader charge is not an oxidation state: in a salt it's usually smaller, and in an alloy it also counts how the atoms share the space.", "Our own script averages the atoms' charges, and gives any maximum of the density on a bond between two like atoms of a non-metal or metalloid to those atoms.", "The values leave out spin–orbit coupling.", "The remaining notes are on the crystal's structure and ground state.", "The gap in r²SCAN+rVV10 is typically 20 to 30% too narrow, by our tests."], "structure": {"cell": {"a": 7.412, "b": 12.804, "c": 7.758, "beta": 108.44}, "sites": [["Tl", "2a", 0, 0, 0], ["Tl", "4g", 0, 0.3335, 0], ["Y", "2d", 0, 0.5, 0.5], ["Ac", "4h", 0, 0.1667, 0.5], ["S", "4i", 0.2584, 0, 0.7137], ["S", "8j", 0.2253, 0.3441, 0.7074]], "relaxed_in": "r²SCAN+rVV10", "starting_structure": "a calculated one from the Alexandria database"}, "values": {"mean_charges_e": {"Tl": 0.59, "Y": 2.03, "Ac": 2.06, "S": -1.32}, "mean_basin_volumes_Å3": {"Tl": 31.6, "Y": 14.9, "Ac": 24.7, "S": 31.7}}, "ground_state": {"method": "r²SCAN+rVV10", "program": "our DFT code", "energy_above_hull_meV_per_atom": 44, "magnetic_order": "none"}, "run_times": {"this_property": ["Our DFT code, r²SCAN+rVV10 single point with Bader charges (12 atoms, 5×5×5 k-mesh): 12 s on 16 vCPUs (AMD EPYC)."]}}